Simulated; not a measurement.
{"formula": "LiSbS2", "space_group": "R-3", "property": "surface energy and band edges", "of": {"face": "(4 -1 -3 2)", "termination": "half a plane of Li6Sb6S10, with S at 0.32 Å beneath it as cut"}, "method": {"name": "r²SCAN on a slab, with HSE06 for the band edges that are marked so", "program": "dft", "known_error": "In our tests on ten faces, ionisation energies were on average 0.4 eV off in HSE06 and 0.8 in r²SCAN, and up to 1.1 and 1.7 too low (MgO), and seven faces' affinities 0.3 and 0.4 eV off on average, and up to 0.9 and 1.2; the surface energy is untested."}, "notes": ["The band edges are the crystal's own, and leave out the face's states in the gap.", "The cut leaves half of one plane on each side, and a face that ends in a whole plane can have very different values.", "The slab is bare and stoichiometric. A learned potential (PET-OMat) chose its cut and starting positions, from which r²SCAN relaxed it, with its middle held. A reconstruction may have been missed.", "The values leave out spin–orbit coupling.", "The remaining notes are on the crystal's structure and ground state.", "A real form can lie above another if it is made at high pressure or temperature. DFT can also misrank two forms, as r²SCAN puts rutile above anatase, and hcp Co above bcc.", "The gap in r²SCAN is typically 20 to 30% too narrow, by our tests."], "caution": "Some of these results are doubtful; see the notes after them.", "values": {"surface_energy_J_per_m2": 0.35, "ionisation_energy_eV": 5.93, "electron_affinity_eV": 4.37, "ionisation_energy_hse06_eV": 6.2, "electron_affinity_hse06_eV": 4.28, "gap_at_face_eV": 0.3, "filled_surface_states_above_valence_top_eV": 0.65, "empty_surface_states_below_conduction_bottom_eV": 0.6, "tensile_surface_stress_averaged_over_directions_N_per_m": -0.1, "outer_atoms_move_out_from_slab_middle_A": {"S": {"least": -0.38, "greatest": 0.02}, "Sb": -0.02, "Li": {"least": -0.5, "greatest": -0.17}}}, "structure": {"cell": {"a": 14.029, "c": 9.398}, "sites": [["Li", "18f", 0.0124, 0.4222, 0.1747], ["Sb", "18f", 0.0515, 0.8788, 0.8169], ["S", "18f", 0.0054, 0.5796, 0.338], ["S", "18f", 0.0477, 0.8714, 0.3168]], "relaxed_in": "r²SCAN", "starting_structure": "a calculated one from the Materials Project", "slab": {"atoms": 144, "thickness_A": 16.4, "surface_cell": {"a": 8.68, "b": 22.53, "gamma": 85.2}}}, "ground_state": {"method": "r²SCAN", "program": "dft", "energy_above_hull_meV_per_atom": 16, "magnetic_order": "none"}, "notes_on_the_results": {"notes": ["The cut breaks 5.1 Li–S (2.61 to 2.73 Å) and 2.1 Sb–S (2.47 to 2.57 Å) bonds per nm², besides 5.1 Sb–S (3.06 to 3.22 Å) and 1.0 Li–S (3.06 Å) contacts, for the two new faces together.", "Another cut of this face, which the learned potential puts about as low or lower, wasn't calculated to the end or failed a check.", "The remaining notes are on the crystal's structure and ground state.", "The crystal lies 16 meV per atom above another structure of this formula, one from our own calculations in space group Pnma."]}, "run_times": {"this_property": ["The learned potential PET-OMat, first guess at the structure, which DFT may not use (24 atoms): 11 s on 4 vCPUs (AMD EPYC).", "The learned potential PET-OMat, screening and relaxations of candidate slabs, 5 runs: from 7 s (at most 128 atoms) to 4.9 min (at most 128 atoms, 13 faces) on 16 vCPUs, summing to 16 min.", "r²SCAN relaxation in a fixed cell, 10 runs (cell with vacuum): from 16 s (48 atoms, 4 k-points, 6 steps) to 5.2 min (144 atoms, 9 k-points, 9 steps) on 16 vCPUs (AMD EPYC), summing to 14 min.", "r²SCAN single point, 16 runs: from 8 s (24 atoms, 27 k-points) to 10 min (144 atoms, 16 k-points, cell with vacuum) on 16 vCPUs, summing to 27 min.", "r²SCAN single point (24 atoms, 36 k-points): 58 s on 4 vCPUs (Intel Xeon).", "r²SCAN single point with band energies, 4 runs (cell with vacuum): from 2.8 min (144 atoms, 3 k-points, bands at 11 k-points) to 6.2 min (216 atoms, 4 k-points, bands at 14 k-points) on 16 vCPUs, summing to 16 min.", "r²SCAN single point with band energies (24 atoms, 3×3×3 k-mesh, bands at 1 k-point): 9 s on 4 vCPUs (AMD EPYC).", "HSE06 single point with band energies (24 atoms, 3×3×3 k-mesh, bands at 3 k-points): 33 s on 16 vCPUs (AMD EPYC).", "HSE06 single point, 3 runs (cell with vacuum): from 38 s (48 atoms, 4 k-points) to 3.7 min (144 atoms, 1 k-point) on 16 vCPUs (AMD EPYC), summing to 7.0 min.", "Together these used 21 vCPU-hours.", "These runs were for 5 cuts of its faces together."]}}